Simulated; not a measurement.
{"formula": "BaAg2TiS4", "space_group": "I222", "property": "lattice thermal conductivity", "of": {"temperature_K": 300}, "method": {"name": "the phonons' Boltzmann equation with three-phonon, four-phonon and isotope scattering, and wave-like tunnelling between branches, on forces from r²SCAN", "program": "The DFT code, phono3py 4.13 and FourPhonon 1.3, with our own scripts for the force constants", "known_error": "In our tests near 300 K, some in PBEsol, crystals that were too anharmonic for this method or had imaginary modes came out at 0.3 to 4 times the measured value."}, "notes": ["The crystal is taken as perfectly ordered, and any mixing of its elements on one kind of site, as in a solid solution, would usually lower the conductivity, and greatly if their masses differ widely.", "Wavevectors q are in the reciprocal axes of the conventional cell.", "The remaining notes are on the crystal's structure and ground state.", "r²SCAN puts Cu's and Ag's filled d levels too high, so such a compound's gap is typically 0.6 to 1.1 eV too narrow, and can close."], "caution": "Some of these results are doubtful; see the notes after them.", "structure": {"cell": {"a": 6.551, "b": 7.21, "c": 8.194}, "sites": [["Ag", "4i", 0, 0, 0.3199], ["Ba", "2b", 0.5, 0, 0], ["Ti", "2d", 0, 0.5, 0], ["S", "8k", 0.1892, 0.3102, 0.837]], "relaxed_in": "r²SCAN", "starting_structure": "a calculated one from the Alexandria database"}, "values": {"conductivity_W_per_m_K": null}, "ground_state": {"method": "r²SCAN", "program": "dft", "energy_above_hull_meV_per_atom": 2, "magnetic_order": "none"}, "notes_on_the_results": {"notes": ["The conductivity isn't settled, since at 300 K the calculated widths of its phonons are on average 12.5% of their frequencies, and we trust this perturbation theory only up to 8%. Without four-phonon scattering, whose calculated rates are unsure once they are so high, the mean width would be 6.0%. The fitted force constants give no imaginary phonon.", "The solution itself came to 0.41 W/(m K), as a mean over directions. That and the figures below may be far off, and count as no values. In our tests, crystals that were too anharmonic mostly came out at 0.4 to 0.9 times their measured conductivities, but CuI at 4 times. The force constants were fitted to the forces in 178 randomly displaced supercells, with Born charges found by perturbation theory with r²SCAN.", "By direction, the solution came to 0.47 W/(m K) along a, 0.37 along b and 0.39 along c.", "The heat capacity is 1.58 MJ/(m³ K). In displacements as large as classical thermal motion's, the cubic forces are 22% of the harmonic ones. The strongest bonds set that figure, which says little of a loosely held atom. Over all the modes, most of which carry little heat, the phonons' widths are on average 12.5% of their frequencies, and would be 6.0% without four-phonon scattering. Four-phonon collisions make 34% of the scattering of those that carry the heat.", "Half of the heat is carried by phonons below 54 cm⁻¹, and nine tenths below 409, in a spectrum that reaches 439 and whose widest gap runs from 281 to 362. Half is carried by free paths of over 1.4 nm, in modes that hold 2.6% of the heat capacity. Half is carried by phonons that are faster than 1.4 km/s, and half by those that live longer than 1.3 ps. These medians follow whichever modes still carry the heat, so more scattering can raise them.", "By frequency, in steps of 50 cm⁻¹ from zero, the shares of the heat are 49, 17, 8, 3, 7, 2, 0, 1 and 13%. By branch, counted from the lowest at each wavevector, the first 6 carry 16, 22, 9, 2, 4 and 3%, and the other 18 together 44%.", "These are the 8 modes with the largest shares of the heat on this mesh of 1,134 wavevectors, each with its number of equivalent wavevectors, its frequency, speed and lifetime, and their joint share: branch 2 at q = (1/9, 0, 1/7), ×4, 17 cm⁻¹, 2.0 km/s, 13 ps, 2.6%; branch 2 at q = (1/9, 1/9, 1/7), ×8, 19 cm⁻¹, 1.8 km/s, 8.6 ps, 2.3%; branch 1 at q = (1/9, 1/9, 0), ×4, 12 cm⁻¹, 1.8 km/s, 14 ps, 2.2%; branch 2 at q = (0, 1/9, 1/7), ×4, 14 cm⁻¹, 1.8 km/s, 13 ps, 2.0%; branch 2 at q = (1/9, 1/9, 0), ×4, 14 cm⁻¹, 1.6 km/s, 16 ps, 1.9%; branch 3 at q = (0, 0, 1/7), ×2, 20 cm⁻¹, 3.0 km/s, 6.7 ps, 1.8%; branch 2 at q = (0, 1/9, 0), ×2, 10 cm⁻¹, 1.8 km/s, 19 ps, 1.7%; branch 3 at q = (1/9, 0, 1/7), ×4, 27 cm⁻¹, 2.8 km/s, 4.2 ps, 1.6%. The modes nearest Γ also stand for the longer waves that the mesh misses, so their shares, and those of the lowest frequencies, depend on the mesh. The four-phonon rates are sampled at random, so the lifetime and share of a mode that is scattered mostly that way can be far off.", "It would be 41% higher without four-phonon scattering, 2% higher with one isotope of each element, and the same by relaxation times. Tunnelling between modes gives 41% of it, or 0.17 W/(m K), which is left out of the shares of the heat above. Our own correction for the longest sound waves, which phono3py's mesh samples poorly, gives 6% of the conductivity. In grains of 100 nm, whose walls scatter every phonon, it is 0.39 W/(m K), or 95% as much. That includes 0.17 W/(m K) of tunnelling, which was calculated again with the walls' scattering added to the modes' widths. Of the heat in those grains, tunnelling aside, half is carried below 59 cm⁻¹ and nine tenths below 410, and the lowest three branches carry 44%. With tunnelling, the conductivity within such a grain is 0.45 W/(m K) along a, 0.35 along b and 0.37 along c. Tunnelling isn't calculated again for the mean values without four-phonon scattering and with one isotope of each element, but is held at 0.17 W/(m K).", "By the fitted force constants, the lowest optical mode at Γ is 40 cm⁻¹, with 75% of its kinetic energy on Ag and 19% on Ba; and the lowest mode of the waves that double the cell, at the zone-boundary point q = (0, 0, 1), is 20 cm⁻¹, with 90% of its kinetic energy on Ag. Under 40 cm⁻¹ the fit can be off by tens of cm⁻¹, and can hide a weak instability. A mode can be low because its atoms are heavy, so these shares needn't show which atom is held most loosely.", "At 300 K its phonons are strongly damped. Heat then also shifts their frequencies, which is left out, and can change the value by a third or more.", "A separate calculation of its harmonic spectrum, by frozen waves, found no imaginary mode at its own wavevectors."]}, "run_times": {"this_property": ["Drawing of randomly displaced supercells: 1 s on 4 vCPUs (AMD EPYC).", "r²SCAN single point, 102 runs: from 8 s (40 atoms, 9 k-points) to 21 s (24 atoms, 36 k-points) on 16 vCPUs (AMD EPYC), summing to 20 min.", "r²SCAN single point, 80 runs: from 11 s (24 atoms, 9 k-points) to 32 s (32 atoms, 9 k-points) on 4 vCPUs (AMD EPYC), summing to 26 min.", "r²SCAN DFPT permittivity and Born charges with their ground state (8 atoms, 6×6×6 k-mesh, further k-points of its own for the field's response): 53 s on 16 vCPUs (AMD EPYC).", "phono3py and FourPhonon, phonon Boltzmann transport with three-phonon scattering and randomly sampled four-phonon processes, after a fit of force constants to given forces (8 atoms, 1,134 three-phonon q-points): 3.3 min on 16 vCPUs (AMD EPYC).", "Together these used 8.2 vCPU-hours."]}}